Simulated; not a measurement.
{"formula": "Bi2Se2S", "space_group": "R3m", "property": "point defect", "of": {"defect": "S on Se's site", "site": ["Se", "3a", 0, 0, 0.5985]}, "method": {"name": "HSE06 supercell at one k-point, with the atoms held where r²SCAN+rVV10 left them after a search in PBEsol, and corrected for its size", "program": "VASP 6.6.1, with our DFT code for the band gap and the permittivities, and pydefect 0.10.1 for the correction"}, "notes": ["Charges from +2 to −2 were calculated, in a supercell of 50 atoms whose images lie 10.9 Å apart. There, at one mean-value k-point, away from Γ, VASP relaxed 18 defect structures with PBEsol, and then, with r²SCAN+rVV10, the best at each charge that the defect held. A relaxation stops, often at its first step in the second functional, once it is predicted to gain under 4 meV more in the first or 8 meV in the second, and that gain is counted. One that runs out of steps may have up to 50 meV left. The size correction (after Kumagai and Oba) uses a static permittivity of 13 to 83 by axis. Of two sites it is on the one that is lowest at a charge of 0, by 0.07 eV in PBEsol. Its other charges were started only there, and on another site its levels may differ.", "An electron that might trap itself beside it wasn't sought. Only the nearest neighbours are listed, so longer bonds may be left out.", "The remaining notes are on the crystal's structure and ground state.", "The ground state's two gaps alone don't show whether spin–orbit coupling has inverted the bands.", "Without spin–orbit coupling, the gap in r²SCAN+rVV10 of a compound of Pb, Bi or Po can be far wider than the real one, as it is in PbTe and Bi₂Te₃.", "With spin–orbit coupling a gap in r²SCAN+rVV10 is usually too narrow, unless the bands are inverted, so it needn't be nearer the real one than the gap without."], "structure": {"cell": {"a": 4.104, "c": 28.899}, "sites": [["Bi", "3a", 0, 0, 0], ["Bi", "3a", 0, 0, 0.1981], ["Se", "3a", 0, 0, 0.3876], ["Se", "3a", 0, 0, 0.5985], ["S", "3a", 0, 0, 0.8168]], "relaxed_in": "r²SCAN+rVV10", "starting_structure": "a calculated one from the Open Quantum Materials Database"}, "values": {"host_band_gap_eV": 1.11, "stable_charges": [0], "transition_levels": []}, "ground_state": {"method": "r²SCAN+rVV10", "program": "our DFT code", "energy_above_hull_meV_per_atom": 23, "magnetic_order": "none"}, "notes_on_the_results": {"notes": ["VASP then ran HSE06 on one of the defect's structures and on the perfect cell, with the atoms held. Those are the states that were stable in r²SCAN or might become so, and the hybrid hasn't tested any other charge. The valence-band top is the perfect cell's highest level, moved by r²SCAN's step from its k-point to the true top, and the gap of 1.1 eV is HSE06's by our DFT code. These values leave out spin–orbit coupling, which narrows the ground state's gap by 0.65 eV.", "The defect is neutral at every Fermi level, with no level found in the gap. No positive state was found to be stable in the gap. No negative state was found to be stable in the gap.", "Counting from the valence-band top, the study from r²SCAN+rVV10's energies, in the same gap, has no level in the gap.", "At a charge of 0, it has 6 Bi at 2.99 to 3.02 Å, where Se had 6 Bi at 3.07 Å.", "The remaining notes are on the crystal's structure and ground state.", "The crystal lies 23 meV per atom above another structure of this formula, one built by analogy with a form of Bi₂Te₂S, in space group R-3m."], "on_the_method": {"known_error": "This sort of defect wasn't checked systematically, but donors' levels deeper than 0.1 eV were 0.3 eV from measured ones on average, and anion vacancies' 0.5 eV."}}, "run_times": {"this_property": ["Our DFT code, r²SCAN single point, 2 runs (5 atoms): 7 s (100 k-points) and 9 s (338 k-points) on 4 vCPUs (AMD EPYC).", "Our DFT code, r²SCAN single point with band energies, 2 runs (5 atoms, 200 k-points): 10 s (bands at 7 k-points) and 19 s (bands at 104 k-points) on 4 vCPUs (AMD EPYC).", "Our DFT code, HSE06 single point with band energies (5 atoms, 121 k-points, bands at 5 k-points): 90 s on 16 vCPUs (AMD EPYC).", "Our DFT code, r²SCAN single point with band energies (5 atoms, 144 k-points, bands at 4 k-points): 7 s on 4 vCPUs (AMD EPYC).", "Our DFT code, r²SCAN DFPT Γ-point phonons, permittivity and Born charges with their ground state (5 atoms, 200 k-points, 675-point k-mesh for the density and further k-points of its own for the field's response): 69 s on 16 vCPUs (AMD EPYC).", "pydefect, finite-size charge corrections, 15 runs: 2 to 3 s each on 4 vCPUs, summing to 32 s.", "Its runs, timed or not, include those on the perfect crystal, and the semilocal search for the defect's structures."]}}